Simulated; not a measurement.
{"formula": "BaSi2", "space_group": "Pnma", "property": "barrier to an atom's migration", "of": {"atom": "Ba", "mechanism": "vacancy", "path": "the easiest that leads in all three directions"}, "method": {"name": "r²SCAN in a supercell, on paths from nudged elastic bands in the learned potential PET-MAD", "program": "The DFT code, with UPET 0.3.1 and ASE 3.30 for the paths", "known_error": ""}, "notes": ["The barrier is the least energy, above the lowest form of one isolated vacancy, at which the hops that were found join into one network in three directions. The energy to make the vacancy, its binding to other defects, and zero-point motion are left out.", "The supercell has 48 atoms and repeats every 11.3 Å, with the crystal's lattice held. The supercell is neutral, but its vacancy may pass charge to the crystal's bands, and a real one may be charged.", "The potential's own figures and the size corrections come from structures that the learned potential PET-MAD relaxed and DFT didn't. The potential was trained on r²SCAN.", "Each energy has its own size correction, for the strain between the defect and its periodic copies, which the potential finds in a cell of 288 atoms.", "For such a defect a potential can be much farther from DFT than for a simple ion in a salt.", "An element's sites are numbered in the order in which the structure lists them.", "The search follows a limited number of forms and hops, and can miss a lower path.", "Fixed settings of the search for hops, unless a run says otherwise: BFGS relaxes the defect's forms to 0.015 eV/Å or for 150 steps, whichever comes first. Each hop is first relaxed halfway along, in up to 5 of the roomiest ways past the atoms in between. Only hops that may bear on a barrier, and a few more, get a band, by one of those ways. Another way gets one only if its middle lies below that band's top, so a lower way can be missed. A band starts with 5 to 9 images between its ends, and has springs of 1 eV/Å² and the improved tangent. FIRE moves it to 0.3 eV/Å or for 25 steps, and then, with its top image climbing and looser limits for the others, to 0.04 eV/Å or for 80 steps. A band that passes a resting place is split there. A top image that hasn't settled is then moved on its own, by BFGS. A hop is given up if its ends relax to other places, if over 0.12 eV/Å is left on its top image, or if an atom jumps over 2.2 Å between images. In a larger cell BFGS relaxes each form and saddle to 0.01 eV/Å or for 110 steps, with a saddle kept from moving along its unstable mode, or along its band if none is found. It counts as lost there if its fastest atom's distance to one of its 4 nearest neighbours changes by over 0.3 Å. Any band still running 120 minutes into the search is stopped, and so is any relaxation at 180 minutes.", "Fixed settings of the denser bands in PET-MAD: up to 12 hops that still have no saddle, and may decide the easiest path or the barrier that was asked for, get such bands from two starts, and keep the lower. Those have 7 to 35 images between their ends, whatever number the run has set, and springs of 5 eV/Å². FIRE moves them whole for up to 250 steps, and only then do their top images climb, by BFGS. They are given up 220 minutes into the search, and in this potential the search's other two limits on time are 180 minutes longer than usual.", "Fixed settings of DFT's correction of a hop: it takes up to 10 quasi-Newton steps, which start from the potential's force constants and move no atom over 0.2 Å. They end once the next is predicted to change the energy by under 0.02 eV, or 0.06 after the last that is allowed, and that change is added. A saddle whose first forces reach 0.15 eV/Å (rms) is also tested by a step off it, if any step is left."], "caution": "Some of these results are doubtful; see the notes after them.", "values": {"barrier_in_all_three_directions_eV": 1.23, "hops_calculated_in_DFT": [{"between": "Ba1 and Ba2", "length_Å": 4.38, "saddle_above_the_lowest_form_eV": 1.18}, {"between": "Ba1 and Ba2", "length_Å": 4.8, "saddle_above_the_lowest_form_eV": 1.23}], "energy_above_the_lowest_form_eV": {"Ba1": 0.0, "Ba2": 0.13}, "neighbours_of_the_moving_atom": {"at_the_limiting_saddle": "5 Si at 3.11 to 3.60 Å, 2 more Si at 3.64 to 3.71 Å and 3 Ba at 4.18 to 4.36 Å", "nearest_other_atom_there": "Si at 4.55 Å", "nearest_Si_there_had_they_not_moved": "2.42 to 3.66 Å", "nearest_Si_when_it_is_on_its_lattice_site": "11 at 3.45 to 3.86 Å"}, "size_correction_in_the_barrier_eV": -0.11, "by_the_learned_potential_alone": {"barrier_in_all_three_directions_eV": 1.35, "energies_along_the_limiting_hop_without_size_correction_eV": [0.02, 0.18, 0.58, 0.99, 1.33, 1.46, 1.38, 1.07, 0.65, 0.19, 0.0], "limiting_hop_bows_by_Å": 0.5}}, "structure": {"cell": {"a": 9.019, "b": 6.762, "c": 11.604}, "sites": [["Ba", "4c", 0.0142, 0.25, 0.1922], ["Ba", "4c", 0.3418, 0.25, 0.9047], ["Si", "4c", 0.1981, 0.25, 0.4668], ["Si", "4c", 0.4141, 0.25, 0.5897], ["Si", "8d", 0.1948, 0.0733, 0.6446]], "relaxed_in": "r²SCAN", "starting_structure": "a measured one from the Crystallography Open Database"}, "ground_state": {"method": "r²SCAN", "program": "dft", "energy_above_hull_meV_per_atom": 0, "magnetic_order": "none"}, "notes_on_the_results": {"notes": ["As the potential relaxes it, without DFT, the vacancy is lowest at Ba2. It is 0.03 eV higher at Ba1.", "The potential's figures are counted from its own lowest form, which it puts 0.03 eV below the one that is lowest in r²SCAN.", "The path also needs 1 other kind of hop, with a lower saddle, which this calculation left to the potential.", "With the vacancy at rest the supercell has an empty level that is no higher than the top of the crystal's valence band, so the vacancy itself is probably charged.", "The supercell's net moment is 2.0 μB with the vacancy at rest, and 2.0 at the saddle. Each was started from one pattern of spins, and other states of the spins or orbitals, which weren't searched, could shift the barrier.", "On the potential's vacancy and saddle, r²SCAN found forces of 0.19 eV/Å (rms). Relaxing them in r²SCAN moved atoms by up to 0.20 Å. That took 1 step for the vacancy and 1 step for the saddle.", "Of 11 candidate hops, the potential has a finished band for 3. The search dropped 1 of the 11 beforehand, for lying over about 5 eV halfway or for sliding to another resting place. With no correction for the cell's size, it has the limiting hop's top at 1.46 eV. The lowest hop that this calculation left to the potential is one from Ba1 to Ba2, of 4.46 Å in the ac plane, with its top at 0.97 eV. Those with no finished band include one from Ba1 to Ba2, of 4.93 Å along ⟨102⟩, whose roughly relaxed middle lies at 2.30 eV.", "The easiest path, which crosses the crystal in the bc plane, takes 1.18 eV, by a calculation that rests partly on structures which only the potential relaxed.", "In the supercell the potential has 1.10 eV for the saddle that limits its own easiest path, and on the same structures, with no atom moved, a second potential, PET-OMat, has 0.86 eV.", "The remaining notes are on the crystal's structure and ground state.", "The crystal's relaxation moved far from the starting structure.", "At its size, the gap in r²SCAN is typically 20 to 40% too narrow, by our tests, and can be under half the real one."]}, "run_times": {"this_property": ["The learned potential PET-MAD, relaxations and nudged elastic bands for a vacancy's hops, then single points of the smaller cell in PET-OMat (47 atoms, at least 3 paths, minima and saddles relaxed again with 287 atoms): 10 min on 16 vCPUs (AMD EPYC).", "The learned potential PET-MAD, finite-difference Hessian to precondition DFT's steps, 4 runs (47 atoms): 29 to 39 s each on 4 vCPUs (AMD EPYC), summing to 2.3 min.", "r²SCAN single point, 10 runs (47 atoms, 1 k-point, spin-polarised): 30 to 37 s each on 4 vCPUs (AMD EPYC), summing to 5.7 min.", "Together these used 3.3 vCPU-hours."]}}